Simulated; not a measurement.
{"material": "amorphous Ti₀.₈Zn₀.₂O₁.₈ on monolayer WS₂", "family": "amorphous insulators on monolayer channels", "design": {"channel": "WS2", "host": "Ti", "guest": "Zn", "share": 0.2, "nitrogen": 0}, "what": "one periodic stack of amorphous Ti₀.₈Zn₀.₂O₁.₈ and monolayer WS₂, with two interfaces", "formula": "Ti36W12Zn9H8O85S24", "method": "A stack is periodic, with one perfect trigonal prismatic sheet of 12 formula units between the two faces of a film of the insulator. The film was melted and quenched alone by the learned potential PET-MAD, with every mass set to 25 u, and four hydrogens on each face, which extra anions balance (two H₂O in an oxide). Restraints kept it within 21 Å, the anions apart, and each hydrogen on an anion near its face. That potential, with D3's dispersion, laid the sheet on the film and set the stack's height. Then r²SCAN+rVV10 relaxed its atoms for up to about eight steps at Γ, and r²SCAN at one other k-point lined up the sheet and the film's middle by the potentials at their atoms. The insulator's edges are medians over 6 cells of the glass alone, which PET-MAD quenched and r²SCAN relaxed. They are from PBE0 with 1/ε∞ of exact exchange, in one snapshot of PET-MAD's zero-point and 300 K vibrations. The sheet is cut from the 2H crystal, as r²SCAN+rVV10 relaxes that. Its edges are the free sheet's in HSE06, each moved as spin–orbit coupling moves r²SCAN's. The code is our DFT code, but for the crystal, the spin–orbit shifts and the glass's ε∞, which are VASP's.", "check_against_measurements": {"summary": "This method failed its check, against 20 barriers for holes by photoemission on MoS₂ and WS₂ of one or more layers. A change of insulator was 1.31 eV off (root mean square), where 0.5 was allowed and predicting no change gives 1.28. The values were 1.0 eV off, and the worst, one each of TiO₂ and ZnO, 2.5 eV. Three changes of channel on silica were 0.95 eV off, against 0.57. Six conduction edges by internal photoemission were from 0.4 eV too low to 1.4 eV too high. These figures are from before hydrogen was tethered to the anions in the melt. The channel's gap, which the barrier for electrons subtracts, is unchecked, as are the density, the permittivity and the bonds.", "properties": {}}, "caveats": ["The barriers rest on the dipoles of the film's faces, which the potential and the assumed amount of hydrogen set, and the standard errors leave that out. The potential feels no long-range field, and nothing keeps a film unpolarised. So a stack's barriers are for the film's middle, between faces whose own can differ by 2 eV. An insulator that is grown on a sheet may meet it quite differently, and its screening of the sheet's gap isn't included.", "A stack has a gap if r²SCAN gives it over 0.3 eV at its one k-point. The others are averaged in, and the mean is unsound if they are the majority.", "By our own rule, a cell is partly crystallised if its cations' strongest Bragg peak is over half a perfect crystal's. Glassy ones have 0.15 to 0.4 of it, and some lie between.", "The hybrid's gaps of these glasses can miss those of real films by about 2 eV either way. Silica's is 9.9 eV against a measured 8.9 (Afanas'ev and Stesmans, 2000).", "The quick quench leaves defects in some films, such as molecules of water, or silicon with under four anions."], "this_stack": {"electron_barrier_ev": 0.223, "hole_barrier_ev": 2.353, "r2scan_gap_at_one_k_point_ev": 1.785}, "mean_of_all_stacks": {"electron_barrier_ev": 0.301, "hole_barrier_ev": 2.275, "percent_with_a_gap": 100.0}, "partly_crystallised": false, "strongest_bragg_peak_of_the_cations": 0.302, "closest_pair_across_without_hydrogen": {"atoms": "S–Zn", "angstrom": 2.56}, "hydrogens_on_no_anion": 0, "oxygens_with_two_or_more_hydrogens": 1, "quench_ps": 14.7, "structure_from_learned_potential": {"lattice_angstrom": [[10.97, 0.0, 0.0], [-5.485, 9.5, 0.0], [0.0, 0.0, 24.153]], "sites_fractional": [["W", 0.1627, 0.7054, 0.0648], ["S", 0.8309, 0.373, 0.9995], ["S", 0.8293, 0.3733, 0.129], ["W", 0.3294, 0.0397, 0.0645], ["S", 0.9967, 0.7063, 0.9999], ["S", 0.9958, 0.706, 0.1289], ["W", 0.1624, 0.2052, 0.0655], ["S", 0.8291, 0.8723, 0.0002], ["S", 0.8303, 0.8732, 0.1295], ["W", 0.3293, 0.5397, 0.0657], ["S", 0.9966, 0.2057, 0.0003], ["S", 0.9958, 0.206, 0.1299], ["W", 0.4967, 0.8731, 0.0654], ["S", 0.1635, 0.5394, 0.0004], ["S", 0.1623, 0.5395, 0.1298], ["W", 0.4953, 0.3724, 0.0644], ["S", 0.1632, 0.0403, 0.0001], ["S", 0.1631, 0.0385, 0.1295], ["W", 0.6622, 0.7074, 0.0652], ["S", 0.3281, 0.3737, 0.001], ["S", 0.3303, 0.3722, 0.13], ["W", 0.8295, 0.0395, 0.0649], ["S", 0.495, 0.7063, 0.0012], ["S", 0.4961, 0.7065, 0.1304], ["W", 0.6642, 0.2066, 0.0639], ["S", 0.3305, 0.8725, 0.0008], ["S", 0.3286, 0.8729, 0.1293], ["W", 0.8302, 0.5389, 0.0641], ["S", 0.4961, 0.2062, 0.9994], ["S", 0.4985, 0.2079, 0.1277], ["W", 0.9968, 0.8733, 0.0645], ["S", 0.6613, 0.5411, 0.0007], ["S", 0.6631, 0.5391, 0.1288], ["W", 0.9963, 0.3725, 0.0649], ["S", 0.6628, 0.0386, 0.9999], ["S", 0.6632, 0.0412, 0.1295], ["Ti", 0.9882, 0.8859, 0.3304], ["Ti", 0.3299, 0.8945, 0.5987], ["O", 0.1602, 0.7795, 0.5495], ["O", 0.3517, 0.0237, 0.4878], ["O", 0.9012, 0.5392, 0.601], ["O", 0.0163, 0.0635, 0.3232], ["Zn", 0.5852, 0.8264, 0.5534], ["O", 0.6962, 0.4338, 0.8884], ["Ti", 0.7319, 0.385, 0.8248], ["Ti", 0.5796, 0.2898, 0.3649], ["Zn", 0.8405, 0.7008, 0.7713], ["O", 0.8944, 0.5276, 0.4973], ["O", 0.7279, 0.97, 0.5108], ["Ti", 0.058, 0.5957, 0.544], ["O", 0.9675, 0.6904, 0.3513], ["O", 0.3845, 0.538, 0.5957], ["O", 0.5219, 0.278, 0.8037], ["Ti", 0.9564, 0.2984, 0.8048], ["O", 0.1377, 0.8003, 0.4438], ["O", 0.1941, 0.6093, 0.4861], ["O", 0.3576, 0.9555, 0.8051], ["O", 0.2445, 0.6254, 0.7813], ["O", 0.717, 0.4998, 0.7694], ["O", 0.319, 0.2035, 0.307], ["O", 0.3868, 0.3134, 0.8863], ["O", 0.1264, 0.5311, 0.6005], ["O", 0.0092, 0.3072, 0.6482], ["O", 0.6758, 0.5852, 0.421], ["O", 0.1131, 0.0484, 0.8173], ["Ti", 0.0579, 0.9852, 0.5969], ["O", 0.2934, 0.2906, 0.6312], ["O", 0.4526, 0.2894, 0.4119], ["O", 0.2997, 0.2914, 0.7535], ["O", 0.1423, 0.3745, 0.8246], ["Ti", 0.303, 0.0158, 0.2973], ["O", 0.1849, 0.9358, 0.6255], ["O", 0.3643, 0.2792, 0.5241], ["Ti", 0.1247, 0.7027, 0.3124], ["O", 0.593, 0.9043, 0.8324], ["Ti", 0.1466, 0.1187, 0.7469], ["O", 0.4794, 0.6127, 0.3516], ["Zn", 0.403, 0.6584, 0.6673], ["O", 0.9664, 0.1386, 0.4826], ["Zn", 0.5713, 0.5017, 0.8996], ["O", 0.254, 0.4776, 0.691], ["O", 0.5999, 0.3402, 0.599], ["Ti", 0.1928, 0.3783, 0.6161], ["O", 0.4362, 0.8773, 0.4236], ["O", 0.1814, 0.991, 0.3701], ["O", 0.7924, 0.7574, 0.3192], ["O", 0.3694, 0.0673, 0.2278], ["O", 0.1134, 0.0112, 0.522], ["O", 0.9397, 0.9042, 0.421], ["Ti", 0.5647, 0.7278, 0.8182], ["Ti", 0.5148, 0.3912, 0.7523], ["O", 0.0492, 0.635, 0.6981], ["O", 0.1884, 0.1646, 0.4368], ["Ti", 0.4592, 0.2222, 0.4808], ["O", 0.8526, 0.7442, 0.6925], ["O", 0.524, 0.7818, 0.7313], ["O", 0.5763, 0.9183, 0.3146], ["Zn", 0.3502, 0.9347, 0.7234], ["O", 0.1791, 0.3499, 0.3603], ["O", 0.1658, 0.5967, 0.3595], ["O", 0.502, 0.1081, 0.3353], ["Ti", 0.0685, 0.5914, 0.7742], ["O", 0.665, 0.583, 0.5746], ["Ti", 0.1187, 0.9541, 0.445], ["O", 0.5574, 0.0597, 0.7111], ["Ti", 0.1596, 0.4696, 0.406], ["Ti", 0.8582, 0.1309, 0.5493], ["Zn", 0.6435, 0.7935, 0.327], ["O", 0.4913, 0.2765, 0.6912], ["O", 0.3538, 0.8158, 0.6606], ["O", 0.7741, 0.0639, 0.6244], ["O", 0.017, 0.1917, 0.7473], ["Zn", 0.5601, 0.0521, 0.8071], ["O", 0.0354, 0.0396, 0.6752], ["Ti", 0.7442, 0.4773, 0.5541], ["Ti", 0.6164, 0.9294, 0.6876], ["O", 0.827, 0.2653, 0.5293], ["O", 0.6326, 0.4422, 0.3173], ["O", 0.1942, 0.9735, 0.7331], ["O", 0.4877, 0.0635, 0.6043], ["O", 0.6534, 0.8149, 0.4151], ["O", 0.7797, 0.3223, 0.6675], ["O", 0.6164, 0.7934, 0.6308], ["O", 0.7736, 0.4213, 0.3901], ["Ti", 0.5765, 0.0173, 0.3833], ["O", 0.7774, 0.0055, 0.7269], ["O", 0.0668, 0.599, 0.2499], ["O", 0.9909, 0.4111, 0.7385], ["O", 0.3074, 0.8498, 0.3062], ["O", 0.1779, 0.8917, 0.894], ["O", 0.5238, 0.6637, 0.5048], ["Ti", 0.5397, 0.6288, 0.4291], ["O", 0.3973, 0.8044, 0.5448], ["Ti", 0.9266, 0.1231, 0.6763], ["O", 0.6234, 0.182, 0.4266], ["Zn", 0.0559, 0.8127, 0.6856], ["Ti", 0.3303, 0.5705, 0.5193], ["O", 0.9766, 0.3719, 0.4314], ["O", 0.7515, 0.7861, 0.8076], ["O", 0.3323, 0.5053, 0.4458], ["Ti", 0.7297, 0.7098, 0.6369], ["O", 0.9171, 0.1362, 0.8531], ["O", 0.1021, 0.8791, 0.2767], ["O", 0.6436, 0.3517, 0.4975], ["Ti", 0.5937, 0.2094, 0.6563], ["Ti", 0.8123, 0.3497, 0.455], ["O", 0.9427, 0.4643, 0.8304], ["O", 0.8847, 0.8413, 0.5923], ["O", 0.0407, 0.1527, 0.5829], ["O", 0.7433, 0.218, 0.8128], ["Ti", 0.9688, 0.4584, 0.6602], ["Ti", 0.2686, 0.4622, 0.7664], ["O", 0.1866, 0.3796, 0.5346], ["Ti", 0.16, 0.2039, 0.5072], ["Ti", 0.7689, 0.5842, 0.3581], ["Ti", 0.8189, 0.9819, 0.4408], ["O", 0.5704, 0.5384, 0.6747], ["Ti", 0.4813, 0.4158, 0.6187], ["Ti", 0.188, 0.1873, 0.3546], ["O", 0.7696, 0.0723, 0.3932], ["O", 0.5335, 0.6432, 0.8832], ["O", 0.0327, 0.7409, 0.7957], ["Ti", 0.1779, 0.919, 0.8203], ["Ti", 0.3015, 0.8353, 0.4764], ["O", 0.4586, 0.5336, 0.7816], ["Zn", 0.7933, 0.9808, 0.8086], ["H", 0.047, 0.6368, 0.2172], ["H", 0.416, 0.5256, 0.3333], ["H", 0.3858, 0.1603, 0.2195], ["H", 0.4781, 0.8748, 0.3016], ["H", 0.4163, 0.2751, 0.855], ["H", 0.3087, 0.3232, 0.873], ["H", 0.2458, 0.8814, 0.9159], ["H", 0.0032, 0.1322, 0.857]]}, "structure_after_r2scan": {"lattice_angstrom": [[10.97, 0.0, 0.0], [-5.485, 9.5, 0.0], [0.0, 0.0, 24.153]], "sites_fractional": [["W", 0.1604, 0.7351, 0.0627], ["S", 0.8289, 0.4022, 0.998], ["S", 0.8284, 0.4032, 0.1282], ["W", 0.3273, 0.0694, 0.0633], ["S", 0.9935, 0.7356, 0.998], ["S", 0.994, 0.735, 0.128], ["W", 0.161, 0.2358, 0.0636], ["S", 0.8281, 0.9034, 0.9982], ["S", 0.8282, 0.9032, 0.1284], ["W", 0.3285, 0.5709, 0.0636], ["S", 0.9949, 0.236, 0.9983], ["S", 0.9946, 0.2363, 0.1285], ["W", 0.4957, 0.9032, 0.0639], ["S", 0.1617, 0.5691, 0.9979], ["S", 0.1612, 0.5696, 0.128], ["W", 0.4934, 0.4029, 0.063], ["S", 0.1609, 0.0698, 0.9983], ["S", 0.1612, 0.0691, 0.1286], ["W", 0.6609, 0.7375, 0.0634], ["S", 0.3263, 0.4041, 0.9989], ["S", 0.3279, 0.4032, 0.1285], ["W", 0.8282, 0.0699, 0.0634], ["S", 0.4945, 0.7378, 0.9986], ["S", 0.4952, 0.7368, 0.1291], ["W", 0.6622, 0.2366, 0.0631], ["S", 0.33, 0.903, 0.9992], ["S", 0.3261, 0.9009, 0.1276], ["W", 0.8279, 0.5686, 0.0628], ["S", 0.4946, 0.2356, 0.9983], ["S", 0.4952, 0.2379, 0.1272], ["W", 0.9946, 0.9028, 0.0632], ["S", 0.6601, 0.5706, 0.9987], ["S", 0.6611, 0.5695, 0.1277], ["W", 0.9949, 0.4027, 0.0632], ["S", 0.6616, 0.0695, 0.9983], ["S", 0.6621, 0.0706, 0.1287], ["Ti", 0.9972, 0.8808, 0.3327], ["Ti", 0.3239, 0.8871, 0.601], ["O", 0.1611, 0.7729, 0.5494], ["O", 0.3478, 0.0229, 0.4818], ["O", 0.9011, 0.5311, 0.6009], ["O", 0.0279, 0.0595, 0.3256], ["Zn", 0.5825, 0.8182, 0.553], ["O", 0.6913, 0.4351, 0.8882], ["Ti", 0.7232, 0.3784, 0.8257], ["Ti", 0.5957, 0.2869, 0.365], ["Zn", 0.8336, 0.6909, 0.7722], ["O", 0.8974, 0.516, 0.4979], ["O", 0.7315, 0.9576, 0.5104], ["Ti", 0.0608, 0.5892, 0.5446], ["O", 0.9802, 0.691, 0.3548], ["O", 0.3795, 0.5248, 0.5933], ["O", 0.5169, 0.2698, 0.8062], ["Ti", 0.9488, 0.2916, 0.8062], ["O", 0.1471, 0.7921, 0.4447], ["O", 0.2076, 0.6067, 0.4887], ["O", 0.3514, 0.9474, 0.8054], ["O", 0.2419, 0.6159, 0.7815], ["O", 0.7097, 0.4895, 0.7691], ["O", 0.3274, 0.1947, 0.3061], ["O", 0.376, 0.3105, 0.8877], ["O", 0.1254, 0.5232, 0.6016], ["O", 0.0011, 0.2969, 0.6481], ["O", 0.6844, 0.581, 0.4231], ["O", 0.103, 0.0374, 0.8163], ["Ti", 0.049, 0.9713, 0.5979], ["O", 0.2863, 0.2783, 0.6311], ["O", 0.4666, 0.2915, 0.4101], ["O", 0.2944, 0.2803, 0.7538], ["O", 0.1368, 0.363, 0.8256], ["Ti", 0.3146, 0.0123, 0.2963], ["O", 0.1713, 0.918, 0.6271], ["O", 0.3752, 0.2885, 0.5273], ["Ti", 0.1354, 0.7007, 0.3152], ["O", 0.5846, 0.8951, 0.831], ["Ti", 0.141, 0.1074, 0.7461], ["O", 0.4859, 0.6021, 0.3516], ["Zn", 0.4011, 0.6469, 0.6676], ["O", 0.9694, 0.1277, 0.4837], ["Zn", 0.5631, 0.4989, 0.9004], ["O", 0.2497, 0.4669, 0.6896], ["O", 0.6017, 0.3353, 0.6011], ["Ti", 0.1839, 0.3669, 0.6169], ["O", 0.4496, 0.8759, 0.4253], ["O", 0.1952, 0.9894, 0.3722], ["O", 0.8032, 0.753, 0.3207], ["O", 0.3945, 0.0588, 0.2289], ["O", 0.1176, 0.0069, 0.5242], ["O", 0.9528, 0.9013, 0.4219], ["Ti", 0.5529, 0.7166, 0.8175], ["Ti", 0.5066, 0.3795, 0.7533], ["O", 0.0441, 0.6258, 0.6993], ["O", 0.2042, 0.1662, 0.4388], ["Ti", 0.4569, 0.2232, 0.4802], ["O", 0.8423, 0.7302, 0.6926], ["O", 0.5221, 0.7681, 0.7307], ["O", 0.5869, 0.9106, 0.314], ["Zn", 0.3479, 0.9266, 0.7244], ["O", 0.1877, 0.3428, 0.3571], ["O", 0.1746, 0.5903, 0.3611], ["O", 0.5147, 0.1045, 0.3359], ["Ti", 0.0658, 0.5832, 0.7749], ["O", 0.6649, 0.5746, 0.5714], ["Ti", 0.1364, 0.9492, 0.4462], ["O", 0.556, 0.0488, 0.712], ["Ti", 0.1642, 0.4561, 0.4043], ["Ti", 0.855, 0.1166, 0.5505], ["Zn", 0.6491, 0.7824, 0.3267], ["O", 0.4865, 0.2605, 0.6946], ["O", 0.3539, 0.8089, 0.6617], ["O", 0.7656, 0.0521, 0.625], ["O", 0.0152, 0.1858, 0.7456], ["Zn", 0.5549, 0.046, 0.8078], ["O", 0.0269, 0.0241, 0.6763], ["Ti", 0.7436, 0.4672, 0.5544], ["Ti", 0.6137, 0.9184, 0.6877], ["O", 0.8276, 0.2533, 0.5289], ["O", 0.6474, 0.4396, 0.3179], ["O", 0.1897, 0.9636, 0.7332], ["O", 0.4718, 0.0618, 0.6072], ["O", 0.6597, 0.8051, 0.4144], ["O", 0.7781, 0.3172, 0.6703], ["O", 0.6083, 0.7804, 0.6299], ["O", 0.7863, 0.4201, 0.3917], ["Ti", 0.5886, 0.0125, 0.3824], ["O", 0.7742, 0.9943, 0.7276], ["O", 0.0692, 0.5989, 0.2526], ["O", 0.9933, 0.4038, 0.7397], ["O", 0.3169, 0.8458, 0.3111], ["O", 0.1713, 0.8894, 0.8942], ["O", 0.5207, 0.659, 0.5033], ["Ti", 0.545, 0.6203, 0.4289], ["O", 0.4092, 0.8257, 0.5453], ["Ti", 0.9217, 0.1124, 0.6771], ["O", 0.6408, 0.1783, 0.4249], ["Zn", 0.0461, 0.8015, 0.6877], ["Ti", 0.3276, 0.5474, 0.5165], ["O", 0.9845, 0.3614, 0.4323], ["O", 0.7402, 0.7714, 0.8086], ["O", 0.3339, 0.4859, 0.4446], ["Ti", 0.7194, 0.6933, 0.6366], ["O", 0.9108, 0.125, 0.8518], ["O", 0.1155, 0.8786, 0.2788], ["O", 0.6428, 0.3366, 0.498], ["Ti", 0.5898, 0.2011, 0.6585], ["Ti", 0.819, 0.3392, 0.4562], ["O", 0.9379, 0.4561, 0.8307], ["O", 0.8763, 0.8307, 0.5916], ["O", 0.0322, 0.1408, 0.5859], ["O", 0.739, 0.2119, 0.8127], ["Ti", 0.9647, 0.4502, 0.6611], ["Ti", 0.2581, 0.4478, 0.7663], ["O", 0.1763, 0.3636, 0.5349], ["Ti", 0.1563, 0.1923, 0.5077], ["Ti", 0.7802, 0.5803, 0.3604], ["Ti", 0.8258, 0.9696, 0.4405], ["O", 0.5603, 0.523, 0.6708], ["Ti", 0.4705, 0.401, 0.6132], ["Ti", 0.2003, 0.1808, 0.3555], ["O", 0.7805, 0.0626, 0.3926], ["O", 0.5159, 0.6336, 0.8829], ["O", 0.0263, 0.7317, 0.796], ["Ti", 0.1709, 0.9107, 0.8203], ["Ti", 0.3155, 0.8343, 0.4774], ["O", 0.4502, 0.5214, 0.781], ["Zn", 0.7842, 0.9661, 0.8106], ["H", 0.0575, 0.641, 0.2194], ["H", 0.414, 0.5186, 0.3335], ["H", 0.4301, 0.1547, 0.2168], ["H", 0.4896, 0.8699, 0.3006], ["H", 0.4017, 0.2667, 0.8576], ["H", 0.2988, 0.3219, 0.8742], ["H", 0.2424, 0.8837, 0.9158], ["H", 0.9969, 0.1206, 0.8554]]}, "definitions": "The barrier for holes is the channel's valence edge less the insulator's, and that for electrons is the insulator's conduction edge less the channel's. By our own rule, the glass's valence edge passes over one filled level for every 20 anions, which in oxides usually puts it 0.2 to 0.7 eV under the highest, and with nitrogen can put it further. Its conduction edge passes over up to as many empty levels that are spread over fewer than ten atoms.", "run_times": ["r²SCAN and HSE06 on the channel in our DFT code, 2 runs (3 to 12 atoms): 22 to 28 s each on 16 vCPUs (AMD EPYC, Intel Xeon).", "melt, quench and vibrations of the glass with PET-MAD, 6 runs (112 atoms): 2,624 to 3,456 s each on 4 vCPUs (AMD EPYC).", "r²SCAN relaxation of the glass in our DFT code, 6 runs (112 atoms): 181 to 658 s each on 16 vCPUs (AMD EPYC, Intel Xeon).", "levels of the glass in our DFT code, once with HSE06 and twice with dielectric-dependent PBE0, 6 runs (112 atoms): 344 to 886 s each on 16 vCPUs (AMD EPYC, Intel Xeon).", "melt and quench of the film with PET-MAD, 16 runs (138 atoms): 922 to 3,727 s each on 4 vCPUs (AMD EPYC, Intel Xeon).", "relaxation of the sheet on the film with PET-MAD and D3, 16 runs (174 atoms): 472 to 1,337 s each on 4 vCPUs (AMD EPYC).", "r²SCAN+rVV10 relaxation of the stack in our DFT code, 15 runs (174 atoms): 68 to 162 s each on 16 vCPUs (AMD EPYC, Intel Xeon).", "r²SCAN+rVV10 relaxation of the stack in our DFT code, with no result as it stopped with an error, 2 runs: 133 to 184 s each on 16 vCPUs (AMD EPYC)."]}